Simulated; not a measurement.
{"film": "Ru", "face": "Ru(0001)", "precursor": "Ru(MeCp)2", "co_reactants": ["N2H4"], "abbreviations": {"MeCpH": "1-methylcyclopentadiene, C6H8", "MeCp": "methylcyclopentadienyl, C6H7"}, "about": "A calculated cycle of thermal atomic layer deposition (ALD), in growth on one face of the film itself, so it says nothing of nucleation on another material. Its values are calculated, and use a measurement only where they say so. The precursor and the process may never have been tried, and volatility wasn't calculated. * marks an adsorbed species, (g) a gas and (s) a solid. Formulas show which atoms are joined, and no multiple bonds.", "caveat": "In rev-vdW-DF2's tests of this slab with Cl, CO and an adatom, a finer k-mesh than the energies' moved an energy of adsorption by up to 0.01 eV (0.5%), a wider cell (where the site was the same) by 0.01 eV (0.6%), and more held layers by 0.07 eV (3.3%), where the percentages are of those energies' mean size.", "series": ["Thermal ALD on Ru(0001) with N2H4, in which the metal's precursor changes", "Thermal ALD on Ru(0001) from Ru(MeCp)2, in which the co-reactant changes", "Thermal ALD from Ru(MeCp)2 and N2H4, in which the film or its face changes"], "conditions": "Ru(MeCp)2 at 10 Pa for 2 s, then N2H4 at 100 Pa for 10 s, each followed by 5 s in vacuum.", "method": {"slab": "The slab was cut from the crystal at rev-vdW-DF2's lattice (a = 2.711, c = 4.276 Å), and is 6.4 Å thick, with its lowest 50% of atoms held.", "dft": "Plane-wave PAW DFT in our DFT code. Each adsorbed fragment and each step was calculated alone on a slab about 11 to 14 Å wide. Learned potentials proposed poses and paths, and rev-vdW-DF2 gave the structures and the adsorbates' harmonic vibrations. r²SCAN+rVV10, optB88-vdW and RPBE are single points on those. optB88-vdW is close kin to rev-vdW-DF2, so their agreement shows little. RPBE has no dispersion, and can leave a molecule unbound on those structures, which acts as a false barrier to its landing, so its kinetics means little for bulky precursors.", "network": "The steps were listed by rule: the loss of each ligand, the scissions of small fragments, chosen transfers of H and of ligands, and the ways to volatile products. A step outside that list may be faster. A metal complex or silane that any of our cycles doses is taken only in the pose in which it lands, even where a step makes it on the face. Some have a form that is lower by 0.2 to about 2 eV, so such a step can be far too slow. A larger ligand breaks down only by the one or two routes that a rough search with the learned potential PET-MAD found easiest, and takes H in one order. That choice matters: for one Ru precursor, adding other cycles' carbon fragments cut the growth 7 to 600 times, and the precursor's own deposition thousands of times.", "rates": "Harmonic transition-state theory, on the adsorbates' own modes less a saddle's lowest, with those under 50 cm⁻¹ raised to that, and ideal gases with their full entropy. There's no tunnelling, and equivalent paths count once. Diffusion and a molecule's landing in its adsorbed state are assumed to have no barrier. An atom joins or leaves a solid, with no barrier, as a bare adatom. On a flat face a lone one usually lies well above the solid, so the last ligand may leave more easily at a real step or island. A metal atom can also do so with one of the face's O, as at a kink, and in a further run with one halogen. Either can give etching, which may or may not be real. Where DFT's layers of a compound film's own elements, or of Al or Zn, gather into islands, atoms also pass straight between those and the solids, which can speed etching as well as growth, though a step's values are a lone adatom's. Other atoms first have to leave theirs.", "simulation": "Our own mean-field rate equations, with 15 sites a nm² and nothing fitted to measurements, ran from the clean face for up to 100 cycles. Residues can go on building up for thousands, so even a growth that isn't marked as still changing may later fall, or stop. By-products never return, one with a metal, Si or B but no C or H leaves no faster than its vapour pressure in that functional allows (where it isn't also a reactant, and the calculated solids and 100 Pa of O2 can make it up; RPBE's is often many powers of ten above the others', and can give false etching), and the face keeps its structure. In a cycle, residues stay on top and block the face, and a solid that their chemical potentials favour is only noted. The precursor was also run by itself, on the steps that all its cycles on this face share, and once more with its metal's carbides, nitrides, oxides and phosphides free to grow and one atomic layer of the film within reach. Any carbon of its own can also become graphite, with no barrier, in a third such run, and in no other. In those three its own O, and its N except on a nitride, are crowded as its other fragments are. No other solid has a surface of its own, so the model can miss the growth of an oxide that ends a real window. The cycles ended sooner only where they repeated exactly, or were very slow to integrate. Any others are marked as still changing if their deposit varied by over 5% plus 0.005 atoms a nm² in the last 30, unless they swing. A swing's mean can depend on the time steps. Bare foreign adatoms that are under 1e-20 a site name no solid, unless the face also holds islands of them, or bare carbon chains.", "crowding": "A fragment's binding weakens as in DFT's layers of it, or of one with the same two or more atoms other than H, and steeply beyond the densest, which a small cell can make too sharp for a large ligand. Any other, and NH3, is raised by the layer's spreading pressure times its van der Waals footprint, and if it's volatile by at most its binding. Any attraction in DFT's layers is left out, unless single atoms gather into islands. A gas with a calculated vapour pressure counts as volatile above 1e-4 Pa, a sharp switch that can itself start or stop the growth. Only this cycle's own layers lend their curves, so another cycle on this face may crowd the same fragment differently. A molecule that may lie on top of the layer takes almost no room, so one that evaporates slowly can pile up past a layer. A metal complex's saddle is raised as its reactants are, and any other by the mean of its two sides. There are no hydrogen bonds between unlike species, so NH3 and H2O are hindered too much. In 5678 of our rev-vdW-DF2 calculations of a fragment or a saddle in a layer of another, made after this rule was chosen, the mean rise was 0.52 eV, and 0.80 eV by this rule, whose mean error was 0.50 eV (77% of the rises' mean size). 40% of those layers were of O, CO, Cl or F, and 75% on pure metals. A full layer can jam, since a step's products need their whole size in it, which can give a false lack of growth. Growth can be very sensitive to those sizes: making one residue 7% smaller cut one cycle's a hundredfold, and giving fragments that differ only in H their own sizes, in place of one, moved some onsets by over 200 K, in several functionals alike. The model also assumes that H crowds only H, that bare metal atoms crowd only each other, that a co-reactant's own O, N, halogen, Si, B, Al or Zn species crowd only each other (but for O beside a halide or oxide precursor), and that all the rest crowd each other. In DFT's layers those groups do crowd each other. The assumption stands in for a real layer's defects and for reactions on top of it, so the groups' amounts can add up to more than a real face holds. One further run has a single group. Where a layer was calculated in two cells, and its lone fragment binds more strongly in the wider one than in the narrower, that gain is left out, as is any smaller repulsion."}, "checks_against_measurements": ["This model missed our pass mark against published processes (70% of each outcome right, and temperatures within 50 K, better than guessing their median and 75% in order). So did an earlier version, whose cases guided its changes. It ran at its own doses, on flat faces, and is fitted to no case, but wasn't built blind to any. Growth counted, self-limited or not, at any temperature that the paper tried, unless one foreign solid stayed favoured. The figures are rev-vdW-DF2's. Its new cases are too few for a pass. Of 6 processes that grew the metal, it grew it in 3, but all of those are just old cases with one more dose. In 6 that grew an oxide or a nitride, it grew no metal, but nothing else either. For 7 precursors, its temperatures of decomposition were a mean 219 K from the published ones (42% of the absolute temperature; +162 K with its sign), or 120 K (23%; +40 K) if their carbon can become graphite, against 85 K for guessing their median. Many of the published ones are only upper bounds, and one is disputed. On the old cases, which are no test of the changes, it grew the metal in 19 of the 24 that did (RPBE in 4, and rev-vdW-DF2 in 2 if every adsorbate crowds every other), and wrongly in 3 of the 11 that didn't. It was off by 78 K (16%; +58 K) in 18 lowest reported temperatures of growth, against 47 K for guessing, and by 267 K (50%; +255 K) in 8 of decomposition, or 126 K (24%; +37 K) with graphite, against 86 K. Temperatures outside 50 to 650 °C count as those ends, and without graphite 9 of the 15 precursors didn't decompose below 650 °C. Most of the processes that grew the metal burn the ligands of Ru, Rh or Ir, and none confirms the model's growth from a chloride, or of a silicide or an aluminide.", "Against the tabulated enthalpies of 26 whole reactions of 12 precursors (halides, carbonyls and RuO₄), for each molecule of precursor, the mean absolute error was 1.57 eV (47% of the mean size) in rev-vdW-DF2, 1.59 (47%) in r²SCAN+rVV10, 1.94 (57%) in optB88-vdW and 1.76 (52%) in RPBE. Every one was too far uphill in every method, so the methods' spread doesn't show this error. VASP repeated three of them in all but RPBE, and was a further 0.05 to 0.36 eV uphill (2% to 13% of the error). In rev-vdW-DF2, 93 differences between them of over 0.3 eV (5.1 on average) were 15% off, and 95% had the right sign. So rev-vdW-DF2 missed our pass mark (0.5 eV and 15%). For 3 that burn two precursors' ligands, the mean absolute error was 5.53 eV (8.9% of the mean size) in rev-vdW-DF2, 4.46 (7.1%) in r²SCAN+rVV10, 5.67 (9.1%) in optB88-vdW and 4.88 (7.8%) in RPBE. So rev-vdW-DF2 missed our pass mark (the same).", "Against 15 barriers of small molecules on Ru, Rh, Ir and NiAl, derived from measurements (three are those of functionals that match molecular beams, one of them RPBE), the mean absolute error was 0.41 eV (46% of the mean size) in rev-vdW-DF2, 0.50 (55%) in r²SCAN+rVV10, 0.35 (39%) in optB88-vdW and 0.16 (18%) in RPBE. On average rev-vdW-DF2 put the 7 from the gas 0.56 eV (77%) too low, the 5 splittings on the surface 0.29 eV (31%) too low and the 3 recombinations 0.28 eV (22%) too high. In rev-vdW-DF2, 29 differences between them of over 0.2 eV (0.87 on average) were 58% off, and 86% had the right sign. So rev-vdW-DF2 missed our pass mark (0.2 eV and 25%, with differences under 50% off and 85% right in sign). RPBE met it. Trends between faces are barely tested. No measured case had a halogen, a precursor or a large ligand, or was on Mo or a silicide.", "Against 9 binding energies of H, O and small molecules on Ru, Rh and Ir, derived from measurements, the mean absolute error was 0.33 eV (29% of the mean size) in rev-vdW-DF2, 0.49 (43%) in r²SCAN+rVV10, 0.33 (29%) in optB88-vdW and 0.29 (25%) in RPBE. In rev-vdW-DF2, all of them were too strong. RPBE's error is mostly that of NH₃ and two alkanes, which it binds too weakly or not at all. In rev-vdW-DF2, 7 differences between them of over 0.2 eV (0.61 on average) were 25% off, and 100% had the right sign. So rev-vdW-DF2 missed our pass mark (0.2 eV and 25%, with differences under 50% off and 85% right in sign). Trends between faces are barely tested. No measured case had a halogen, a precursor or a large ligand, or was on Mo or a compound."], "this_network": {"fragments": 63, "steps": {"with a saddle": 83, "with an estimated top": 2}, "layers": 12}, "how_steps_are_given": "Each functional's list is the reaction energy and the barrier (electronic, in eV), and log10 of the rate constant per second at 200, 300 and 400 °C. All are for the bare face, and count from reactants that lie apart, so crowding changes them. A rate is the constant times each reactant's coverage, and a landing's is for one site at its dose's pressure. The bonds and the prefactor are rev-vdW-DF2's, and the prefactor goes with the electronic barrier at 300 °C. The lists of fastest steps rank only scissions, chosen transfers and desorption, and not additions or most other reverse steps, which may be faster.", "cycle": {"simulation": "rev-vdW-DF2's at 400 °C", "outcome": "self-limited growth", "its last cycle's balance for each Ru atom, to two figures, without traces but with side reactions, which an endless supply of gas can make huge": "Ru(MeCp)2(g) + 100 N2H4(g) → Ru(s) + 8.9 NHNH(g) + 12 HCN(g) + 190 H2(g) + 86 N2(g)", "route": "One closed route along that cycle's net flows, for one unit of Ru. Others run beside it, so its net reaction needn't be the balance.", "net": {"reaction": "Ru(MeCp)2(g) + 6 N2H4(g) → Ru(s) + 12 HCN(g) + 13 H2(g)", "electronic energy, and free energy at 200, 300 and 400 °C with each gas at 1 bar, in eV": {"rev-vdW-DF2": [14.28, -1.53, -4.07, -6.65], "r²SCAN+rVV10": [16.29, 0.48, -2.06, -4.64], "optB88-vdW": [12.98, -2.82, -5.36, -7.94], "RPBE": [12.01, -3.8, -6.34, -8.91]}, "agreement": "The functionals agree on the sign at 300 °C, where they differ by up to 4.28 eV, or 96% of its mean size.", "by_other_methods": {"about": "Enthalpy at 298 K, partly from measurement. The gases and the solid's free atoms are in each method, in Gaussians, with rev-vdW-DF2's vibrations. The atoms condense by their elements' measured enthalpies of sublimation (CRC Handbook, 2000), and a compound forms from its elements in rev-vdW-DF2. It has no spin–orbit coupling, whose lowering of a heavy atom would put deposition further downhill. No rate or simulation uses it. Against the tabulated enthalpies of 12 reductions of gaseous halides and oxides by H₂, the mean absolute error was 0.46 eV (20% of the mean size) in ωB97M-V, 0.55 (23%) in ωB97M(2) and 0.35 (15%) in CCSD(T). So ωB97M-V missed our pass mark (0.5 eV and 15%). On the 26 reactions by which the slabs' methods were checked, the mean absolute error was 0.72 eV (21% of the mean size) in ωB97M-V, 0.85 (25%) in ωB97M(2) and 0.32 (9.4%) in CCSD(T). On the 3 that burn ligands, the mean absolute error was 1.68 eV (2.7% of the mean size) in ωB97M-V, 1.68 (2.7%) in ωB97M(2) and 0.32 (2.1%) in CCSD(T) (on the 1 that gave a value). No scored case had Rh or Ir.", "enthalpy_at_25_°C_eV": {"CCSD(T)": 8.72, "ωB97M-V": 10.29, "ωB97M(2)": 9.77}}}, "doses": [{"dose": "Ru(MeCp)2", "sum": "Ru(MeCp)2(g) + 2 N* → Ru(s) + 2 CCHCHCHC* + 2 HCN(g) + 3 H2(g)", "steps": [{"step": "Ru(MeCp)2(g) → Ru(MeCp)2*", "rev-vdW-DF2": [-1.3, 0.0, 3.7, 3.7, 3.6], "r²SCAN+rVV10": [-1.64, 0.0, 3.7, 3.7, 3.6], "optB88-vdW": [-1.27, 0.0, 3.7, 3.7, 3.6], "RPBE": [0.49, 0.49, -5.9, -4.9, -4.1]}, {"step": "Ru(MeCp)2* → Ru(cyclo[C(CH2)CHCHCHCH])(MeCp)* + H*", "rev-vdW-DF2": [-1.96, 0.43, 9.8, 10.5, 10.9], "r²SCAN+rVV10": [-2.13, 0.41, 10.1, 10.7, 11.1], "optB88-vdW": [-1.8, 0.55, 8.6, 9.5, 10.1], "RPBE": [-0.96, 0.7, 7.0, 8.1, 8.9], "bonds_at_the_saddle": "C–H 1.44 Å", "log10_prefactor": 14.3}, {"step": "Ru(cyclo[C(CH2)CHCHCHCH])(MeCp)* → Ru(MeCp)* + cyclo[C(CH2)CHCHCHCH]*", "rev-vdW-DF2": [0.05, 12.6, 12.7, 12.8], "r²SCAN+rVV10": [-0.92, 0.05, 12.6, 12.7, 12.8], "optB88-vdW": [-0.96, 0.0, 13.0, 13.1, 13.1], "RPBE": [-1.08, 0.11, 12.0, 12.2, 12.4], "bonds_at_the_saddle": "Ru–C 2.47 Å", "log10_prefactor": 13.2}, {"step": "Ru(MeCp)* → Ru(cyclo[C(CH2)CHCHCHCH])* + H*", "rev-vdW-DF2": [-0.07, 0.76, 5.6, 6.7, 7.6], "r²SCAN+rVV10": [-0.21, 0.75, 5.7, 6.8, 7.6], "optB88-vdW": [0.14, 0.87, 4.4, 5.8, 6.7], "RPBE": [0.47, 1.12, 1.8, 3.6, 4.9], "bonds_at_the_saddle": "C–H 1.58 Å", "log10_prefactor": 13.4}, {"step": "Ru(cyclo[C(CH2)CHCHCHCH])* → Ru* + cyclo[C(CH2)CHCHCHCH]*", "note": "Its top is the highest of several saddles.", "rev-vdW-DF2": [-0.51, 0.46, 8.4, 9.2, 9.7], "r²SCAN+rVV10": [-0.44, 0.58, 7.1, 8.1, 8.8], "optB88-vdW": [-0.52, 0.46, 8.4, 9.2, 9.7], "RPBE": [-0.16, 0.91, 3.7, 5.3, 6.4], "bonds_at_the_saddle": "Ru–C 2.29 Å", "log10_prefactor": 13.3}, {"step": "cyclo[C(CH2)CHCHCHCH]* → cyclo[C(CH)CHCHCHCH]* + H*", "times": "2", "rev-vdW-DF2": [0.16, 0.71, 6.9, 7.9, 8.7], "r²SCAN+rVV10": [0.09, 0.68, 7.2, 8.3, 9.0], "optB88-vdW": [0.31, 0.84, 5.5, 6.8, 7.7], "RPBE": [0.31, 0.84, 5.5, 6.8, 7.7], "bonds_at_the_saddle": "C–H 1.62 Å", "log10_prefactor": 14.2}, {"step": "cyclo[C(CH)CHCHCHCH]* → cyclo[C(C)CHCHCHCH]* + H*", "times": "2", "rev-vdW-DF2": [-0.27, 0.37, 10.2, 10.8, 11.1], "r²SCAN+rVV10": [-0.32, 0.36, 10.3, 10.8, 11.2], "optB88-vdW": [-0.22, 0.42, 9.7, 10.3, 10.8], "RPBE": [-0.23, 0.4, 9.9, 10.5, 10.9], "bonds_at_the_saddle": "C–H 1.60 Å", "log10_prefactor": 14.0}, {"step": "cyclo[C(C)CHCHCHCH]* → cyclo[C(C)CCHCHCH]* + H*", "times": "2", "rev-vdW-DF2": [0.26, 0.84, 5.8, 7.1, 8.0], "r²SCAN+rVV10": [0.22, 0.84, 5.8, 7.1, 8.1], "optB88-vdW": [0.33, 0.91, 5.1, 6.5, 7.5], "RPBE": [0.34, 0.91, 5.0, 6.5, 7.5], "bonds_at_the_saddle": "C–H 1.65 Å", "log10_prefactor": 14.5}, {"step": "cyclo[C(C)CCHCHCH]* → CCHCHCHCC*", "times": "2", "rev-vdW-DF2": [-0.43, 0.79, 5.7, 7.2, 8.3], "r²SCAN+rVV10": [-0.51, 0.86, 5.1, 6.7, 7.8], "optB88-vdW": [-0.42, 0.69, 6.8, 8.1, 9.0], "RPBE": [-0.47, 0.46, 9.3, 10.2, 10.8], "bonds_at_the_saddle": "C–C 1.97 Å", "log10_prefactor": 14.2}, {"step": "CCHCHCHCC* → CCHCHCHC* + C*", "times": "2", "rev-vdW-DF2": [-0.71, 0.91, 3.8, 5.5, 6.6], "r²SCAN+rVV10": [-0.85, 1.0, 2.9, 4.7, 6.0], "optB88-vdW": [-0.72, 0.81, 4.9, 6.4, 7.4], "RPBE": [-0.7, 0.65, 6.6, 7.8, 8.6], "bonds_at_the_saddle": "C–C 2.04 Å", "log10_prefactor": 13.5}, {"step": "C* + N* → CN*", "times": "2", "rev-vdW-DF2": [0.95, 2.32, -10.8, -6.6, -3.6], "r²SCAN+rVV10": [1.06, 2.52, -13.0, -8.4, -5.1], "optB88-vdW": [0.9, 2.32, -10.9, -6.6, -3.6], "RPBE": [0.79, 2.24, -10.0, -5.8, -2.9], "bonds_at_the_saddle": "C–N 1.90 Å", "log10_prefactor": 13.8}, {"step": "CN* + H* → HCN*", "times": "2", "rev-vdW-DF2": [0.1, 0.85, 4.3, 5.9, 7.0], "r²SCAN+rVV10": [0.2, 0.9, 3.7, 5.4, 6.6], "optB88-vdW": [0.11, 0.86, 4.2, 5.8, 6.9], "RPBE": [0.16, 0.84, 4.4, 6.0, 7.1], "bonds_at_the_saddle": "C–H 1.47 Å", "log10_prefactor": 13.4}, {"step": "HCN* → HCN(g)", "times": "2", "rev-vdW-DF2": [2.05, 2.05, -4.6, -0.9, 1.7], "r²SCAN+rVV10": [2.3, 2.3, -7.3, -3.1, -0.2], "optB88-vdW": [1.86, 1.86, -2.7, 0.7, 3.1], "RPBE": [1.21, 1.21, 4.3, 6.4, 8.0], "log10_prefactor": 17.1}, {"step": "2 H* → H2*, with no saddle by assumption", "times": "3", "note": "Many starts of H2* fell apart as they relaxed on the learned potential PET-MAD, so the simulation lets it split and rejoin with no saddle, beside any path that has one. DFT didn't test that.", "reaction_energy_eV": {"rev-vdW-DF2": 0.71, "r²SCAN+rVV10": 0.77, "optB88-vdW": 0.67, "RPBE": 0.66}}, {"step": "H2* → H2(g)", "times": "3", "rev-vdW-DF2": [0.52, 0.52, 9.1, 9.9, 10.5], "r²SCAN+rVV10": [0.69, 0.69, 7.3, 8.5, 9.3], "optB88-vdW": [0.44, 0.44, 9.9, 10.6, 11.1], "RPBE": [0.28, 0.28, 11.6, 12.0, 12.3], "log10_prefactor": 14.5}, {"step": "Ru* → Ru(s)", "reaction_energy_eV": {"rev-vdW-DF2": -1.34, "r²SCAN+rVV10": -1.37, "optB88-vdW": -1.26, "RPBE": -1.24}}]}, {"dose": "N2H4", "sum": "2 CCHCHCHC* + 6 N2H4(g) → 10 HCN(g) + 10 H2(g) + 2 N*", "steps": [{"step": "CCHCHCHC* → CHCHCHC* + C*", "times": "2", "rev-vdW-DF2": [0.32, 1.68, -4.2, -1.2, 0.9], "r²SCAN+rVV10": [0.22, 1.73, -4.7, -1.6, 0.6], "optB88-vdW": [0.41, 1.66, -4.0, -1.0, 1.1], "RPBE": [0.42, 1.67, -4.1, -1.1, 1.0], "bonds_at_the_saddle": "C–C 2.26 Å", "log10_prefactor": 13.6}, {"step": "CHCHCHC* → CCHCHC* + H*", "times": "2", "rev-vdW-DF2": [-0.25, 0.32, 10.8, 11.3, 11.6], "r²SCAN+rVV10": [-0.27, 0.32, 10.8, 11.2, 11.5], "optB88-vdW": [-0.21, 0.35, 10.5, 11.0, 11.3], "RPBE": [-0.23, 0.33, 10.7, 11.2, 11.5], "bonds_at_the_saddle": "C–H 1.60 Å", "log10_prefactor": 14.0}, {"step": "CCHCHC* → CHCHC* + C*", "times": "2", "rev-vdW-DF2": [0.28, 1.3, -0.4, 1.9, 3.6], "r²SCAN+rVV10": [0.14, 1.3, -0.4, 2.0, 3.6], "optB88-vdW": [0.3, 1.33, -0.7, 1.7, 3.4], "RPBE": [0.34, 1.35, -1.0, 1.5, 3.2], "bonds_at_the_saddle": "C–C 2.00 Å", "log10_prefactor": 13.4}, {"step": "N2H4(g) → N2H4*", "times": "6", "rev-vdW-DF2": [-1.74, 0.0, 5.2, 5.1, 5.1], "r²SCAN+rVV10": [-1.91, 0.0, 5.2, 5.1, 5.1], "optB88-vdW": [-1.68, 0.0, 5.2, 5.1, 5.1], "RPBE": [-0.78, 0.0, 5.2, 5.1, 5.1]}, {"step": "CHCHC* → CCHC* + H*", "times": "2", "rev-vdW-DF2": [0.09, 0.65, 7.6, 8.6, 9.3], "r²SCAN+rVV10": [0.06, 0.66, 7.5, 8.5, 9.2], "optB88-vdW": [0.17, 0.73, 6.7, 7.9, 8.7], "RPBE": [0.14, 0.7, 7.0, 8.1, 8.9], "bonds_at_the_saddle": "C–H 1.67 Å", "log10_prefactor": 14.3}, {"step": "CCHC* → CHC* + C*", "times": "2", "rev-vdW-DF2": [-0.33, 0.91, 4.3, 5.9, 7.1], "r²SCAN+rVV10": [-0.47, 0.86, 4.7, 6.3, 7.4], "optB88-vdW": [-0.3, 0.95, 3.9, 5.6, 6.8], "RPBE": [-0.27, 0.96, 3.7, 5.5, 6.7], "bonds_at_the_saddle": "C–C 1.90 Å", "log10_prefactor": 13.9}, {"step": "N2H4* → 2 NH2*", "times": "6", "rev-vdW-DF2": [-1.65, 0.31, 10.5, 11.0, 11.3], "r²SCAN+rVV10": [-1.76, 0.4, 9.5, 10.2, 10.6], "optB88-vdW": [-1.67, 0.26, 11.0, 11.4, 11.7], "RPBE": [-1.59, 0.29, 10.7, 11.1, 11.4], "bonds_at_the_saddle": "N–N 1.89 Å", "log10_prefactor": 13.7}, {"step": "CHC* → CH* + C*", "times": "2", "rev-vdW-DF2": [-0.3, 1.04, 2.1, 3.9, 5.3], "r²SCAN+rVV10": [-0.41, 1.07, 1.8, 3.7, 5.1], "optB88-vdW": [-0.32, 1.03, 2.2, 4.0, 5.4], "RPBE": [-0.26, 1.05, 2.0, 3.9, 5.2], "bonds_at_the_saddle": "C–C 2.12 Å", "log10_prefactor": 13.1}, {"step": "NH2* → NH* + H*", "times": "12", "rev-vdW-DF2": [-0.68, 0.69, 7.2, 8.2, 9.0], "r²SCAN+rVV10": [-0.77, 0.69, 7.2, 8.2, 9.0], "optB88-vdW": [-0.62, 0.75, 6.6, 7.7, 8.5], "RPBE": [-0.55, 0.79, 6.1, 7.3, 8.2], "bonds_at_the_saddle": "N–H 1.36 Å", "log10_prefactor": 14.3}, {"step": "CH* → C* + H*", "times": "2", "rev-vdW-DF2": [0.05, 0.84, 5.2, 6.6, 7.6], "r²SCAN+rVV10": [-0.04, 0.82, 5.4, 6.8, 7.8], "optB88-vdW": [0.11, 0.9, 4.6, 6.1, 7.2], "RPBE": [0.12, 0.9, 4.7, 6.2, 7.2], "bonds_at_the_saddle": "C–H 1.62 Å", "log10_prefactor": 14.1}, {"step": "NH* → H* + N*", "times": "12", "rev-vdW-DF2": [-0.18, 1.07, 3.3, 5.1, 6.3], "r²SCAN+rVV10": [-0.25, 1.1, 3.0, 4.8, 6.1], "optB88-vdW": [-0.13, 1.12, 2.9, 4.7, 6.0], "RPBE": [-0.15, 1.09, 3.2, 5.0, 6.2], "bonds_at_the_saddle": "N–H 1.44 Å", "log10_prefactor": 14.5}, {"step": "C* + N* → CN*", "times": "10", "values": "as above"}, {"step": "CN* + H* → HCN*", "times": "10", "values": "as above"}, {"step": "HCN* → HCN(g)", "times": "10", "values": "as above"}, {"step": "2 H* → H2*, with no saddle by assumption", "times": "10", "values": "as above"}, {"step": "H2* → H2(g)", "times": "10", "values": "as above"}]}]}, "competing_reactions": {"fastest_steps_of_each_reactant_and_ligand": {"Ru(MeCp)2*": [{"step": "Ru(MeCp)2* → Ru(cyclo[C(CH2)CHCHCHCH])(MeCp)* + H*", "values": "as above"}, {"step": "Ru(MeCp)2* → Ru(MeCp)2(g)", "rev-vdW-DF2": [1.3, 1.3, 3.5, 5.9, 7.5], "r²SCAN+rVV10": [1.64, 1.64, -0.1, 2.9, 5.0], "optB88-vdW": [1.27, 1.27, 3.9, 6.2, 7.8], "RPBE": [-0.49, 0.0, 13.0, 13.1, 13.1], "log10_prefactor": 17.3}, {"step": "Ru(MeCp)2* → Ru(MeCp)* + (MeCp)*", "rev-vdW-DF2": [-2.25, 1.23, 0.7, 2.9, 4.4], "r²SCAN+rVV10": [-2.38, 1.26, 0.3, 2.6, 4.1], "optB88-vdW": [-2.24, 1.27, 0.3, 2.5, 4.1], "RPBE": [-1.63, 1.43, -1.4, 1.1, 2.9], "bonds_at_the_saddle": "Ru–C 2.23 Å", "log10_prefactor": 13.7}], "N2H4*": [{"step": "N2H4* → 2 NH2*", "values": "as above"}, {"step": "N2H4* → NH2NH* + H*", "rev-vdW-DF2": [-0.74, 0.86, 6.3, 7.6, 8.4], "r²SCAN+rVV10": [-0.81, 0.93, 5.6, 7.0, 7.9], "optB88-vdW": [-0.68, 0.9, 5.9, 7.2, 8.2], "RPBE": [-0.61, 0.92, 5.7, 7.1, 8.0], "bonds_at_the_saddle": "N–H 1.53 Å", "log10_prefactor": 15.1}, {"step": "N2H4* → N2H4(g)", "rev-vdW-DF2": [1.74, 1.74, -0.6, 2.4, 4.5], "r²SCAN+rVV10": [1.91, 1.91, -2.5, 0.9, 3.2], "optB88-vdW": [1.68, 1.68, 0.0, 2.9, 5.0], "RPBE": [0.78, 0.78, 9.5, 10.8, 11.7], "log10_prefactor": 17.7}], "(MeCp)*": [{"step": "(MeCp)* → cyclo[C(CH2)CHCHCHCH]* + H*", "rev-vdW-DF2": [-0.59, 0.21, 11.7, 11.9, 12.0], "r²SCAN+rVV10": [-0.67, 0.18, 12.0, 12.1, 12.3], "optB88-vdW": [-0.52, 0.29, 10.8, 11.1, 11.4], "RPBE": [-0.42, 0.35, 10.2, 10.7, 11.0], "bonds_at_the_saddle": "C–H 1.46 Å", "log10_prefactor": 13.7}]}, "the_precursor_alone": {"about": "One dose and purge of the precursor on the clean face at 400 °C, in rev-vdW-DF2's simulation.", "gases_given_off_less_taken_up_per_nm2": {"H2(g)": 5.3, "Ru(MeCp)2(g)": -1.5}, "left_on_each_nm2": {"CCHCHCHC*": 2.9, "CCHCHC*": 0.69, "CCHC*": 0.17}, "one_of_its_routes": "Ru(MeCp)2(g) → Ru(s) + 2 CCHCHCHC* + 1/2 CCHCHC* + 7/2 H2(g)", "steps": [{"step": "Ru(MeCp)2(g) → Ru(MeCp)2*", "values": "as above"}, {"step": "Ru(MeCp)2* → Ru(cyclo[C(CH2)CHCHCHCH])(MeCp)* + H*", "values": "as above"}, {"step": "Ru(cyclo[C(CH2)CHCHCHCH])(MeCp)* → Ru(MeCp)* + cyclo[C(CH2)CHCHCHCH]*", "values": "as above"}, {"step": "Ru(MeCp)* → Ru(cyclo[C(CH2)CHCHCHCH])* + H*", "values": "as above"}, {"step": "Ru(cyclo[C(CH2)CHCHCHCH])* → Ru* + cyclo[C(CH2)CHCHCHCH]*", "values": "as above"}, {"step": "cyclo[C(CH2)CHCHCHCH]* → cyclo[C(CH)CHCHCHCH]* + H*", "times": "2", "values": "as above"}, {"step": "cyclo[C(CH)CHCHCHCH]* → cyclo[C(C)CHCHCHCH]* + H*", "times": "2", "values": "as above"}, {"step": "cyclo[C(C)CHCHCHCH]* → cyclo[C(C)CCHCHCH]* + H*", "times": "2", "values": "as above"}, {"step": "cyclo[C(C)CCHCHCH]* → CCHCHCHCC*", "times": "2", "values": "as above"}, {"step": "CCHCHCHCC* → CCHCHCHC* + C*", "times": "2", "values": "as above"}, {"step": "C* + H* → CH*", "times": "1/2", "rev-vdW-DF2": [-0.05, 0.79, 4.9, 6.4, 7.5], "r²SCAN+rVV10": [0.04, 0.86, 4.2, 5.8, 7.0], "optB88-vdW": [-0.11, 0.79, 5.0, 6.4, 7.5], "RPBE": [-0.12, 0.78, 5.1, 6.6, 7.6], "bonds_at_the_saddle": "C–H 1.62 Å", "log10_prefactor": 13.4}, {"step": "CH* + C* → CHC*", "times": "1/2", "rev-vdW-DF2": [0.3, 1.35, -1.4, 1.1, 2.9], "r²SCAN+rVV10": [0.41, 1.48, -2.8, 0.0, 1.9], "optB88-vdW": [0.32, 1.36, -1.5, 1.1, 2.8], "RPBE": [0.26, 1.31, -0.9, 1.5, 3.2], "bonds_at_the_saddle": "C–C 2.12 Å", "log10_prefactor": 13.0}, {"step": "CHC* + C* → CCHC*", "times": "1/2", "rev-vdW-DF2": [0.33, 1.23, 0.0, 2.3, 3.9], "r²SCAN+rVV10": [0.47, 1.34, -1.1, 1.4, 3.1], "optB88-vdW": [0.3, 1.25, -0.1, 2.2, 3.8], "RPBE": [0.27, 1.23, 0.1, 2.3, 3.9], "bonds_at_the_saddle": "C–C 1.90 Å", "log10_prefactor": 13.1}, {"step": "CCHC* + H* → CHCHC*", "times": "1/2", "rev-vdW-DF2": [-0.09, 0.56, 7.3, 8.3, 9.1], "r²SCAN+rVV10": [-0.06, 0.6, 6.9, 8.0, 8.8], "optB88-vdW": [-0.17, 0.56, 7.3, 8.4, 9.1], "RPBE": [-0.14, 0.56, 7.3, 8.4, 9.1], "bonds_at_the_saddle": "C–H 1.67 Å", "log10_prefactor": 13.3}, {"step": "CHCHC* + C* → CCHCHC*", "times": "1/2", "rev-vdW-DF2": [-0.28, 1.02, 2.0, 3.9, 5.3], "r²SCAN+rVV10": [-0.14, 1.16, 0.5, 2.7, 4.2], "optB88-vdW": [-0.3, 1.04, 1.8, 3.8, 5.1], "RPBE": [-0.34, 1.01, 2.1, 4.0, 5.4], "bonds_at_the_saddle": "C–C 2.00 Å", "log10_prefactor": 12.9}, {"step": "2 H* → H2*, with no saddle by assumption", "times": "7/2", "values": "as above"}, {"step": "H2* → H2(g)", "times": "7/2", "values": "as above"}, {"step": "Ru* → Ru(s)", "values": "as above"}]}, "by_thermodynamics": {"about": "Each reactant's most favourable overall reaction by itself or with the film, whatever its rate, among the calculated solids and this network's gases, by rev-vdW-DF2's free energy at 300 °C.", "Ru(MeCp)2": {"reaction": "Ru(MeCp)2(g) → Ru(s) + 17/2 C(s) + 7/2 CH4(g)", "electronic energy, and free energy at 200, 300 and 400 °C with each gas at 1 bar, in eV": {"rev-vdW-DF2": [-4.5, -6.02, -6.3, -6.57], "r²SCAN+rVV10": [-4.58, -6.1, -6.38, -6.65], "optB88-vdW": [-4.69, -6.21, -6.49, -6.76], "RPBE": [-3.43, -4.95, -5.23, -5.5]}, "agreement": "The functionals agree on the sign at 300 °C, where they differ by up to 1.26 eV, or 21% of its mean size."}, "N2H4": {"reaction": "N2H4(g) → 2 H2(g) + N2(g)", "electronic energy, and free energy at 200, 300 and 400 °C with each gas at 1 bar, in eV": {"rev-vdW-DF2": [-0.21, -1.88, -2.13, -2.38], "r²SCAN+rVV10": [-0.06, -1.73, -1.98, -2.23], "optB88-vdW": [-0.34, -2.0, -2.25, -2.51], "RPBE": [-0.4, -2.07, -2.32, -2.57]}, "agreement": "The functionals agree on the sign at 300 °C, where they differ by up to 0.34 eV, or 16% of its mean size."}}, "decomposition_in_the_gas": {"method": "Single points in Gaussian bases in our DFT code, on PBE0-D3(BJ) structures, for the single steps that a search with the learned potential OrbMol-v2 found likeliest. Saddles have transition-state theory's rates, and bonds that break without one a ceiling, from rejoining at every collision. The rates are for 10 Pa of the vapour in 100 Pa of N2, and are forward ones alone, so less is lost where the products rejoin. Surfaces, chains and routes of several steps aren't counted, and can be far faster. Against 5 measured rates of silanes' and aluminium alkyls' eliminations at high pressure, the rates were off by a mean factor of 18.1 in ωB97M-V, 19.8 in PBE0-D3(BJ) and 86.0 in r²SCAN-D4. As free-energy barriers, in ωB97M-V, 8 differences between them of over 0.2 eV (0.68 on average) were 29% off, and 100% had the right sign. So ωB97M-V missed our pass mark (tenfold, with differences under 50% off and 85% right in sign). No transition metal's rate was checked, nor the slowing at low pressure. These rates aren't in the simulation.", "Ru(MeCp)2": {"fastest_at_400_°C": "Ru(MeCp)2 → Ru(cyclo[C(CH2)CHCHCHCH])(MeCp) + H", "log10 of a ceiling on the calculated channels' forward rate per second at 200, 300 and 400 °C": {"ωB97M-V": [-26.0, -18.5, -13.2], "PBE0-D3(BJ)": [-24.1, -16.9, -11.9], "r²SCAN-D4": [-22.9, -16.0, -11.0], "ωB97M(2)": [-25.9, -18.4, -13.2], "CCSD(T)": [-25.8, -18.4, -13.1]}}, "N2H4": {"fastest_at_400_°C": "N2H4 → 2 NH2", "doubts": ["The total lacks N2H4 → NHNH + H2, which has no rate but may be faster."], "log10 of a ceiling on the calculated channels' forward rate per second at 200, 300 and 400 °C": {"ωB97M-V": [-16.7, -11.6, -8.0], "PBE0-D3(BJ)": [-16.1, -11.1, -7.6], "r²SCAN-D4": [-13.5, -9.0, -5.9], "ωB97M(2)": [-16.8, -11.7, -8.1], "CCSD(T)": [-15.6, -10.7, -7.3]}}}}, "simulated_growth": {"about": "Simulated every 25 °C. Growth is the metal's atoms a nm² in the last cycle, and counts from 0.15. It's unlimited, as in chemical vapour deposition, if it's over 30 or if a dose of the precursor by itself still deposits over a quarter as much after 200 to 1,900 s of it, on the shared steps, which lack any traps or routes that this cycle's add. That deposit may then still be changing, by tenfold or more. What one reactant deposits otherwise is named at about that share, and etching is a net loss of the metal. Such rates assume an endless supply of gas. Self-limited growth needn't be saturated, since the cycle may clear the residues that stop a reactant by itself. A window is where growth is self-limited, the metal's share of the deposit is within 9 at.% of the film's, the precursor doesn't go on depositing with its residues, and no foreign solid is named. One is named only if it's favoured at the end of every dose (in unlimited growth, of the precursor's), among the elements and the incomplete set of compounds, nearly all binary, that were calculated. The face also has to hold over one atom a nm² of each of its foreign elements, even if only in whole ligands, so a solid may be favoured within a window too. Of several, the one that gains most for each of its atoms is named, though another may be more stable. All four functionals put every checked deposition from a halide, a carbonyl or RuO4 too far uphill, by about half of its enthalpy's mean size, so a lack of growth, or etching, may be false even where they agree.", "doubt": "The precursor's carbon has no sink in the model's main runs, so any that stays shuts the face, and limits the growth by assumption. A lack of deposition by the precursor alone, or a window's upper end, is therefore no sign that it's stable. In the other limit, if its carbon can also become graphite with no barrier, which may be too easy, the precursor alone first goes on depositing at 375 °C in rev-vdW-DF2. Only bare C atoms and chains become graphite, so any other fragments can jam the face, and delay that by over 100 K. Whether rev-vdW-DF2 has a window rests on which adsorbates are assumed to crowd each other.", "rev-vdW-DF2": {"outcomes": {"50 to 350 °C": "no growth of Ru, with solid C favoured", "375 °C": "self-limited growth, with solid C favoured", "400 to 650 °C": "self-limited growth"}, "°C": [100, 150, 200, 250, 300, 350, 400], "Ru in a cycle": [0, 0, 0, 0, 0, 0.1, 1.5], "Ru from the precursor alone, with no sink for its carbon": [0, 0, 0, 0, 0, 0, 0], "Ru from the precursor alone, if its residues can form solids, and its carbon graphite, with no barrier": [0, 0, 0, 0, 0, 0, 1.8], "C left in broken ligands by its first dose": [16, 17, 18, 18, 18, 18, 18], "at_350_°C_where_the_cycles_give_no_growth": {"left_on_each_nm2": {"N*": 7.5, "CCHCHCHC*": 3.4, "CN*": 0.3}, "most_limiting_step": "CCHCHCHC* → CHCHCHC* + C*, in the dose and purge of N2H4. Its barrier on the bare face is 1.68 eV. Made ten times faster both ways, it raises the growth a few cycles later from 0.1 to 1, the most of 34 tried that pile up no residue. Over the last 20 of 200 more cycles the mean growth is 1 with that haste, and 0.1 without."}}, "r²SCAN+rVV10": {"outcomes": {"50 to 375 °C": "no growth of Ru, with solid C favoured", "400 to 425 °C": "self-limited growth, with solid C favoured", "450 to 650 °C": "self-limited growth"}, "°C": [100, 150, 200, 250, 300, 350, 400], "Ru in a cycle": [0, 0, 0, 0, 0, 0, 0.25], "Ru from the precursor alone, with no sink for its carbon": [0, 0, 0, 0, 0, 0, 0], "Ru from the precursor alone, if its residues can form solids, and its carbon graphite, with no barrier": [0, 0.013, 0, 0, 0, 0, 0], "C left in broken ligands by its first dose": [18, 18, 17, 18, 18, 18, 18], "at_375_°C_where_the_cycles_give_no_growth": {"left_on_each_nm2": {"N*": 7.8, "CCHCHCHC*": 3.6}, "most_limiting_step": "CCHCHCHC* → CHCHCHC* + C*, in the dose and purge of N2H4. Its barrier on the bare face is 1.73 eV. Made ten times faster both ways, it raises the growth a few cycles later from 0.0018 to 0.11, the most of 32 tried that pile up no residue. Over the last 20 of 200 more cycles the mean growth is 0.13 with that haste, and 0.0018 without."}}, "optB88-vdW": {"outcomes": {"50 to 325 °C": "no growth of Ru, with solid C favoured", "350 to 375 °C": "self-limited growth, with solid C favoured", "400 to 650 °C": "self-limited growth"}, "°C": [100, 150, 200, 250, 300, 350, 400], "Ru in a cycle": [0, 0, 0, 0, 0, 0.48, 1.5], "Ru from the precursor alone, with no sink for its carbon": [0, 0, 0, 0, 0, 0, 0], "Ru from the precursor alone, if its residues can form solids, and its carbon graphite, with no barrier": [0, 0, 0, 0, 0, 0, 2.2], "C left in broken ligands by its first dose": [16, 16, 17, 18, 18, 18, 17], "at_325_°C_where_the_cycles_give_no_growth": {"left_on_each_nm2": {"N*": 7.7, "CCHCHCHC*": 3.3, "CN*": 0.31}, "most_limiting_step": "CCHCHCHC* → CHCHCHC* + C*, in the dose and purge of N2H4. Its barrier on the bare face is 1.66 eV. Made ten times faster both ways, it raises the growth a few cycles later from 0.09 to 0.62, the most of 32 tried that pile up no residue. Over the last 20 of 200 more cycles the mean growth is 0.62 with that haste, and 0.09 without."}}, "RPBE": {"outcomes": {"50 to 650 °C": "no growth of Ru"}, "°C": [100, 150, 200, 250, 300, 350, 400], "Ru in a cycle": [0, 0, 0, 0, 0, 0, 0], "Ru from the precursor alone, with no sink for its carbon": [0, 0, 0, 0, 0, 0, 0], "Ru from the precursor alone, if its residues can form solids, and its carbon graphite, with no barrier": [0, 0, 0, 0, 0, 0, 0], "C left in broken ligands by its first dose": [0, 0, 0, 0, 0, 0, 0], "at_400_°C_where_the_cycles_give_no_growth": {"left_on_each_nm2": {"N*": 6.0}, "most_limiting_step": "Ru(MeCp)2* → Ru(cyclo[C(CH2)CHCHCHCH])(MeCp)* + H*, in the dose and purge of Ru(MeCp)2. Its barrier on the bare face is 0.70 eV. Made ten times faster both ways, it raises the growth a few cycles later from 1.3e-07 to 1.3e-06, the most of 42 tried that pile up no residue. Over the last 20 of 200 more cycles the mean growth is 1.3e-06 with that haste, and 1.3e-07 without."}}, "rev-vdW-DF2, if every adsorbate crowds every other": {"50 to 475 °C": "no growth of Ru, with solid C favoured", "500 °C": "self-limited growth, with solid C favoured", "525 to 650 °C": "self-limited growth"}}, "one_simulated_cycle": {"about": "Cycle 4 of rev-vdW-DF2's simulation at 400 °C, on each nm². Only the largest amounts are given.", "doses": [{"dose": "Ru(MeCp)2", "gases_given_off_less_taken_up": {"HCN(g)": 4.8, "H2(g)": 3.3, "Ru(MeCp)2(g)": -1.5, "N2(g)": 0.018}, "left_after_its_purge": {"N*": 5.8, "CCHCHCHC*": 3.0, "CCHCHC*": 0.59, "CCHC*": 0.17}}, {"dose": "N2H4", "gases_given_off_less_taken_up": {"H2(g)": 290, "N2H4(g)": -150, "N2(g)": 130, "NHNH(g)": 14, "HCN(g)": 14}, "left_after_its_purge": {"N*": 6.8, "CN*": 3.9, "CCHCHCHC*": 0.081}}]}, "simulated_window_up_to_400_°C": {"rev-vdW-DF2": "400 °C", "r²SCAN+rVV10": "none", "optB88-vdW": "400 °C", "RPBE": "none", "agreement": "The functionals disagree on whether there is one.", "rev-vdW-DF2, if every adsorbate crowds every other": "none", "what the precursor's own deposition leaves of each window if its carbon can also become graphite with no barrier": {"rev-vdW-DF2": "none", "optB88-vdW": "none"}, "caveat": "Within rev-vdW-DF2's window, a long dose of the precursor by itself favours solid C. It might go on decomposing on that solid, which the model can't show, so a real window may end far lower.", "solids_within_a_cycle": "At 400 °C rev-vdW-DF2 favours solid C after Ru(MeCp)2, by 0.77 eV an atom. The model keeps such atoms on top, for another dose to remove, so a real film may be less pure, or that solid.", "self-limited growth, without the window's other conditions": {"rev-vdW-DF2": "375 to 400 °C", "r²SCAN+rVV10": "400 °C", "optB88-vdW": "350 to 400 °C", "RPBE": "none"}}}